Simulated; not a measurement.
{"formula": "PbO2", "space_group": "Pbcn", "property": "surface energy and work function", "of": {"face": "(0 0 1)", "termination": "O, with Pb at 0.97 Å beneath it as cut"}, "method": {"name": "r²SCAN on a slab", "program": "dft", "known_error": "In our r²SCAN tests, work functions were 0.2 eV too low on average and up to 0.7 (37 faces of 16 crystals), and five elements' mean surface energies within 21% of measurement; compounds' are untested."}, "notes": ["The surface stress is rough: in our test on one face of a metal, it went from 0.8 to 1.9 N/m with the mesh and the thickness.", "The cut breaks 13.3 Pb–O (2.18 Å) bonds per nm², for the two new faces together.", "The slab is bare and stoichiometric. A learned potential (PET-OMat) chose its cut and starting positions, from which r²SCAN relaxed it. A reconstruction may have been missed, and no other thickness was tried.", "The values leave out spin–orbit coupling."], "caution": "Some of these results are doubtful; see the notes after them.", "structure": {"cell": {"a": 5.044, "b": 5.949, "c": 5.479}, "sites": [["Pb", "4c", 0, 0.179, 0.25], ["O", "8d", 0.2325, 0.0958, 0.5722]], "relaxed_in": "r²SCAN", "starting_structure": "a measured one from the Crystallography Open Database", "slab": {"atoms": 24, "thickness_A": 11.0, "surface_cell": {"a": 5.04, "b": 5.95, "gamma": 90.0}}}, "values": {"surface_energy_J_per_m2": 1.14, "work_function_eV": null, "tensile_surface_stress_averaged_over_directions_N_per_m": 1.7, "outer_atoms_move_out_from_slab_middle_A": {"O": 0.06}}, "ground_state": {"method": "r²SCAN", "program": "dft", "energy_above_hull_meV_per_atom": 0, "magnetic_order": "none"}, "notes_on_the_results": {"notes": ["The crystal has next to no gap, but the slab has one of 0.40 eV, and its Fermi level is taken at the middle of that. So its levels are unreliable, and aren't given as values.", "The remaining notes are on the crystal's structure and ground state.", "The ground state's bands, in r²SCAN, touch or overlap only slightly, and that functional can close a real gap."]}, "run_times": {"this_property": ["The learned potential PET-OMat, first guess at the structure, which DFT may not use (12 atoms): 8 s on 4 vCPUs (Intel Xeon).", "The learned potential PET-OMat, screening and relaxations of candidate slabs, 4 runs (at most 112 atoms): from 36 s (1 face) to 7.5 min (13 faces) on 16 vCPUs, summing to 13 min.", "r²SCAN relaxation in a fixed cell, 3 runs (cell with vacuum): from 14 s (24 atoms, 56 k-points, 6 steps) to 3.3 min (48 atoms, 28 k-points, 17 steps) on 16 vCPUs (AMD EPYC), summing to 3.9 min.", "r²SCAN single point, 5 runs: from 18 s (24 atoms, 110 k-points, cell with vacuum) to 1.9 min (48 atoms, 50 k-points, cell with vacuum) on 16 vCPUs, summing to 3.5 min.", "r²SCAN single point (12 atoms, 1,300 k-points): 86 s on 4 vCPUs (Intel Xeon 6975P-C).", "r²SCAN single point with band energies, 2 runs (24 atoms, 110 k-points, cell with vacuum): 22 s (bands at 28 k-points) and 33 s (bands at 38 k-points) on 16 vCPUs (AMD EPYC).", "Together these used 5.7 vCPU-hours.", "These runs were for 3 cuts of its faces together."]}}